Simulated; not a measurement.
{"formula": "Rb2TeBr6", "space_group": "Fm-3m", "property": "Seebeck coefficient against doping and temperature", "of": {"carriers": "electrons"}, "method": {"name": "Boltzmann equation at a constant relaxation time, on HSE06's bands with spin–orbit coupling, as our own script fitted them to its levels and r²SCAN's", "program": "The DFT code and BoltzTraP2 26.3.1", "known_error": "In our only tests with gaps over 1 eV in r²SCAN, on three oxides and TiCoSb, whose gaps reach 2.2 eV, it fell short of all 14 measured coefficients, typically by a third."}, "notes": ["BoltzTraP2 interpolated the bands from 102 k-points that symmetry leaves distinct, and misses further points near the edges by about 1 meV.", "Each mass is that of one parabolic band with as many electrons and the same conductivity or Seebeck coefficient.", "While one sign of carrier conducts, the coefficient depends on how the relaxation time changes with energy, and not on its length. The second set of values has scattering in proportion to the density of states, which in doped crystals missed measurements by more, nearly always falling short, and sometimes had the wrong sign.", "The highest power factor is sought among the dopings of 10¹⁷ to 10²¹ per cm³ that give the coefficient the carriers' own sign, and leave the Fermi level within 0.5 eV of the gap.", "Doping only moves the Fermi level in the static crystal's bands, which is crude at 10²¹ per cm³. Phonon drag and polarons are left out, and whether the crystal can be so doped or so heated isn't calculated.", "The remaining notes are on the crystal's structure and ground state.", "The gap of a halide in r²SCAN+rVV10 is typically 25 to 35% too narrow, by our tests."], "values": {"net_doping_per_cm3": [1e+18, 1e+19, 1e+20, 1e+21], "seebeck_coefficient_microvolt_per_K": {"300 K": [-495, -299, -125, -32], "600 K": [-587, -390, -201, -58], "900 K": [-639, -441, -248, -77]}, "seebeck_coefficient_with_scattering_by_density_of_states_microvolt_per_K": {"300 K": [-441, -247, -84, 13], "600 K": [-529, -332, -145, 0], "900 K": [-578, -381, -188, -20]}, "conductivity_over_relaxation_time_1e18_per_ohm_m_s": {"300 K": [0.069, 0.69, 6.6, 46], "600 K": [0.062, 0.62, 6.0, 41], "900 K": [0.053, 0.53, 5.1, 36]}, "fermi_level_above_the_conduction_band_bottom_eV": {"300 K": [-0.08, -0.02, 0.07, 0.29], "600 K": [-0.23, -0.1, 0.03, 0.27], "900 K": [-0.39, -0.21, -0.02, 0.24]}, "conductivity_mass_in_electron_masses": {"300 K": [0.41, 0.41, 0.43, 0.61], "600 K": [0.45, 0.45, 0.47, 0.68], "900 K": [0.53, 0.53, 0.55, 0.79]}, "seebeck_mass_in_electron_masses": {"300 K": [1.0, 1.0, 1.0, 1.1], "600 K": [1.0, 1.0, 1.0, 0.98], "900 K": [1.0, 1.0, 1.0, 0.89]}, "highest_power_factor_over_relaxation_time_1e10_W_per_m_K2_s": {"300 K": 10, "600 K": 26, "900 K": 37}, "doping_at_that_power_factor_per_cm3": {"300 K": 9e+19, "600 K": 2e+20, "900 K": 3e+20}, "seebeck_coefficient_at_that_power_factor_microvolt_per_K": {"300 K": -133, "600 K": -148, "900 K": -169}, "gap_of_these_bands_eV": 2.32}, "structure": {"cell": {"a": 10.701}, "sites": [["Rb", "8c", 0.25, 0.25, 0.25], ["Te", "4a", 0, 0, 0], ["Br", "24e", 0.2528, 0, 0]], "relaxed_in": "r²SCAN+rVV10", "starting_structure": "a calculated one from the Materials Project"}, "ground_state": {"method": "r²SCAN+rVV10", "program": "dft", "energy_above_hull_meV_per_atom": 0, "magnetic_order": "none"}, "notes_on_the_results": {"notes": ["The bands are r²SCAN's, corrected by a fit to HSE06's own levels at 48 k-points. Near the edges the fit misses a point that is left out of it by about 1 meV, on average.", "The bands have a gap of 2.32 eV, against a gap of 1.95 eV in r²SCAN with spin–orbit coupling.", "Within 0.3 eV of their bottom, the conduction bands have minima at L (4 valleys). Valleys with a barrier of under 15 meV between them count as one."]}, "run_times": {"this_property": ["r²SCAN single point, 2 runs (9 atoms): 7 s (3×3×3 k-mesh) and 7 s (5×5×5 k-mesh) on 4 vCPUs (AMD EPYC).", "r²SCAN single point with band energies, 2 runs (9 atoms, 3×3×3 k-mesh): 7 s (bands at 13 k-points) and 8 s (bands at 22 k-points) on 4 vCPUs (AMD EPYC).", "r²SCAN+SOC single point with band energies, 3 runs (9 atoms, 3×3×3 k-mesh): from 15 s (bands at 3 k-points) to 22 s (bands at 10 k-points) on 4 vCPUs (Intel Xeon), summing to 54 s.", "r²SCAN+SOC single point with band energies, 2 runs (9 atoms, 3×3×3 k-mesh): 9 s (bands at 53 k-points) and 11 s (bands at 71 k-points) on 16 vCPUs (AMD EPYC).", "Gaussian-process model of a hybrid's correction to the bands, 3 runs: 1 s each on 4 vCPUs (AMD EPYC), summing to 3 s.", "HSE06+SOC single point with band energies, 2 runs (9 atoms, 16 k-points, light settings): 47 s (bands at 20 k-points) and 54 s (bands at 25 k-points) on 16 vCPUs (AMD EPYC).", "BoltzTraP2, band interpolation and Boltzmann transport (9 atoms, 7 bands, 102 irreducible k-points): 3 s on 4 vCPUs (Intel Xeon).", "BoltzTraP2, band interpolation and search for valleys (9 atoms, 7 bands, 102 irreducible k-points): 2 s on 4 vCPUs (Intel Xeon).", "Together these used 38 vCPU-minutes."]}}